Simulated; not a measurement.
{"formula": "C10H8O4N6", "space_group": "P-1", "property": "effective masses", "method": {"name": "r²SCAN+rVV10 without spin–orbit coupling or phonons, as the bare bands' conductivity masses, averaged over each edge's carriers at 300 K", "program": "The DFT code and BoltzTraP2 26.3.1"}, "notes": ["A carrier's mass is the harmonic mean over directions.", "The distance to the next band is the least at one k-point, among the states within 0.1 eV of the edge.", "Values are capped at 50 mₑ. A heavier mass is only rough, and the interpolation's noise can make it far too light.", "Coordinates of k are in the reciprocal axes of the conventional cell.", "The remaining notes are on the crystal's structure and ground state.", "In a crystal of molecules, the gap in r²SCAN+rVV10 was typically 35 to 45% narrower than by G₀W₀ in our tests."], "caution": "Some of these results are doubtful; see the notes after them.", "values": {"electron_mass_mₑ": 2.5, "electron_masses_by_direction_mₑ": {"at 12° from a": 1.0, "at 19° from the normal to the ac plane": 4.9, "normal to the ab plane": "over 50"}, "electron_density_of_states_mass_mₑ": 4.0, "effective_density_of_conduction_states_at_300_K_per_cm3": 2e+20, "conduction_bottom_at": "zone-boundary point k = (0.5, 0, −0.5)", "distance_to_the_next_conduction_band_eV": 0.21, "hole_mass_mₑ": 6.6, "hole_masses_by_direction_mₑ": {"at 4° from b": 3.0, "at 4° from a": 9.5, "normal to the ab plane": "over 50"}, "hole_density_of_states_mass_mₑ": 6.6, "effective_density_of_valence_states_at_300_K_per_cm3": 4.2e+20, "valence_top_at": "zone-boundary point k = (0.5, 0, −0.5)", "distance_to_the_next_valence_band_eV": 1.14}, "structure": {"cell": {"a": 5.352, "b": 5.467, "c": 10.422, "alpha": 101.57, "beta": 105.33, "gamma": 97.38}, "sites": [["C", "2i", 0.0773, 0.3599, 0.0977], ["C", "2i", 0.1131, 0.4894, 0.895], ["C", "2i", 0.1097, 0.3446, 0.6657], ["C", "2i", 0.1892, 0.3504, 0.9906], ["C", "2i", 0.2707, 0.3767, 0.5717], ["H", "2i", 0.1733, 0.2492, 0.4712], ["H", "2i", 0.2956, 0.5741, 0.5636], ["H", "2i", 0.3376, 0.2367, 0.9808], ["H", "2i", 0.4664, 0.3365, 0.6136], ["O", "2i", 0.1051, 0.7862, 0.3618], ["O", "2i", 0.2405, 0.4913, 0.7957], ["N", "2i", 0.1422, 0.2268, 0.2003], ["N", "2i", 0.3145, 0.0994, 0.1971], ["N", "2i", 0.4685, 0.9751, 0.206]], "relaxed_in": "r²SCAN+rVV10", "starting_structure": "a measured one from the Crystallography Open Database"}, "ground_state": {"method": "r²SCAN+rVV10", "program": "dft", "energy_above_hull_meV_per_atom": 372, "magnetic_order": "none"}, "notes_on_the_results": {"notes": ["Electrons, whose edge lies at the zone-boundary point k = (0.5, 0, −0.5): 1.03 mₑ at 12° from a, 4.91 at 19° from the normal to the ac plane and 1400 normal to the ab plane, with a harmonic mean of 2.54. Their density-of-states mass, with all bands and valleys, is 4.04 mₑ. At the edge's own wavevector, the next band lies 0.32 eV higher. Among the states within 0.1 eV of the edge, that vertical distance falls to about 0.21 eV.", "Holes, whose edge lies at the zone-boundary point k = (0.5, 0, −0.5): 2.95 mₑ at 4° from b, 9.48 at 4° from a and 110 normal to the ab plane, with a harmonic mean of 6.61. Their density-of-states mass, with all bands and valleys, is 6.56 mₑ. At the edge's own wavevector, the next band lies 1.24 eV lower. Among the states within 0.1 eV of the edge, that vertical distance falls to about 1.14 eV."], "on_the_method": {"known_error": "We have no test on crystals of molecules or on bands as narrow as its holes', whose masses depend strongly on the functional, and whose real carriers often hop as small polarons."}}, "run_times": {"this_property": ["r²SCAN+rVV10 single point with band energies, 5 runs (28 atoms, 40 k-points): from 10 s (bands at 106 k-points) to 17 s (bands at 320 k-points) on 16 vCPUs (AMD EPYC), summing to 67 s.", "BoltzTraP2, band interpolation and Boltzmann transport (28 atoms, 4 bands, 621 irreducible k-points): 9 s on 4 vCPUs (AMD EPYC).", "Together these used 18 vCPU-minutes."]}}